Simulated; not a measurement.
{"formula": "Au2InSb", "space_group": "Pm", "property": "orbital make-up of the electronic states", "method": {"name": "r²SCAN, with Löwdin's projections of the states", "program": "our DFT code", "known_error": "In our tests on 61 crystals, our DFT code and VASP agreed within 0.05 eV on a centre and 1 point on a share nine times in ten, but another choice of orbitals often changes a share by 10 to 60% of itself, and typically moves a centre by 0.1 eV, or by 0.3 for an early metal's d and 0.7 for a metal's p."}, "notes": ["Our DFT code projects the states on free atoms' orbitals, made orthogonal by Löwdin's method, and our own script averages over energy, so counts and shares are approximate.", "A shell's centre is the mean energy of the middle 80% of its filled states, over all its element's atoms, and its marks are the means around their 10% and 90% points. Its count includes its share of the bonds, so a formally empty shell has one too.", "Energies are from the Fermi level, and states are counted down to −12 eV, or −17 for In 5s, In 5p, Sb 5s and Sb 5p. A shell may have gaps between its marks, so its centre is a mean and needn't be a level. Weight in a distant band can pull a mark far out, and the centre too.", "Densities of states are of both spins, and are converged to about 5%, except beside narrow peaks and in dips. Those at the Fermi level are averaged over about 0.1 eV, so beside a steep edge they take in its tail.", "The rest of the states lies in shells that aren't named, such as most elements' outer s, or in no orbital, as between the atoms. Most metals' empty p shells aren't projected on, so their neighbours' counts and shares take in part of that weight.", "These states are calculated without spin–orbit coupling, which would split Au 5d, In 5p and Sb 5p."], "values": {"filled_shells": {"Au 5d": {"electrons_per_atom": 9.6, "centre_eV": -4.92, "lower_mark_eV": -6.1, "upper_mark_eV": -3.5}, "In 5s": {"electrons_per_atom": 1.5, "centre_eV": -5.18, "lower_mark_eV": -7.9, "upper_mark_eV": -1.0}, "In 5p": {"electrons_per_atom": 1.9, "centre_eV": -3.88, "lower_mark_eV": null, "upper_mark_eV": -0.6}, "Sb 5s": {"electrons_per_atom": 1.8, "centre_eV": -9.2, "lower_mark_eV": -11.2, "upper_mark_eV": -2.5}, "Sb 5p": {"electrons_per_atom": 3.3, "centre_eV": -3.63, "lower_mark_eV": -6.9, "upper_mark_eV": -0.6}}, "states_at_the_fermi_level_per_eV_per_atom": 0.39, "mean_states_per_eV_per_atom_in_ranges_from_the_fermi_level": {"−1.5 to 0 eV": 0.39, "−0.3 to 0 eV": 0.39, "0 to 0.3 eV": 0.38, "0 to 1.5 eV": 0.37}, "shares_at_the_fermi_level_percent": {"Sb 5p": 37, "In 5p": 23, "Au 5d": 13, "In 5s": 9, "Sb 5s": 4, "the rest": 16}, "states_at_the_fermi_level_per_eV_per_atom_of_its_element": {"Au 5d": 0.098, "In 5s": 0.14, "In 5p": 0.35, "Sb 5s": 0.057, "Sb 5p": 0.57}}, "structure": {"cell": {"a": 4.158, "b": 3.896, "c": 5.609, "beta": 103.61}, "sites": [["Au", "1a", 0, 0, 0], ["Au", "1b", 0.3376, 0.5, 0.3968], ["In", "1a", 0.8559, 0, 0.4842], ["Sb", "1b", 0.4761, 0.5, 0.9133]], "relaxed_in": "r²SCAN", "starting_structure": "a calculated one from the Alexandria database"}, "ground_state": {"method": "r²SCAN", "program": "our DFT code", "energy_above_hull_meV_per_atom": 43, "magnetic_order": "none"}, "notes_on_the_results": {"notes": ["Part of In 5p lies far down, among the s bands, which pull its lower mark down to −8.7 eV, so that isn't given as a value.", "Within 1.5 eV of the Fermi level the density of states, per eV and atom and averaged over about 0.1 eV, is highest (0.44) at −0.80 eV. Within 1.5 eV of the Fermi level it is lowest (0.35) at +0.90 eV.", "The remaining notes are on the crystal's structure and ground state.", "The crystal lies 43 meV per atom above another structure of this formula, one built by analogy with a form of Pt₂InSb, in space group P-6m2."]}, "run_times": {"this_property": ["Our DFT code, r²SCAN single point with density of states (4 atoms, 567 k-points, 3,264-point k-mesh for the density of states): 37 s on 16 vCPUs (Intel Xeon)."]}}